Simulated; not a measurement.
{"formula": "Ba3TiMo2O9", "space_group": "C2", "property": "altermagnetism and spin splitting", "method": {"name": "r²SCAN+U (U = 1.4 eV on Ti and 2.7 eV on Mo)", "program": "dft", "known_error": "Its classing of a given order agreed with a second analysis for all 137 antiferromagnets in our tests, so it is as sure as the calculated order and structure."}, "notes": ["The remaining notes are on the crystal's structure and ground state.", "The gap in r²SCAN+U may be too narrow, but a U on Mo or W can also open a gap in a crystal that is really a metal.", "r²SCAN+U can choose the wrong magnetic order, or give one to a crystal that really has none.", "With a U, an order of the d orbitals can distort a crystal far more than it really does."], "structure": {"cell": {"a": 9.876, "b": 5.768, "c": 7.028, "beta": 90.88}, "sites": [["Ba", "2a", 0, 0, 0], ["Ba", "4c", 0.1673, 0.4999, 0.6651], ["Ti", "2b", 0, 0.9935, 0.5], ["Mo", "4c", 0.1663, 0.5, 0.1687], ["O", "2a", 0, 0.4981, 0], ["O", "4c", 0.0802, 0.7621, 0.34], ["O", "4c", 0.0821, 0.2521, 0.3349], ["O", "4c", 0.1664, 0.0037, 0.6644], ["O", "4c", 0.248, 0.7443, 0.0032]], "relaxed_in": "r²SCAN+U (U = 1.4 eV on Ti and 2.7 eV on Mo)", "starting_structure": "a guess, made by putting other elements into another crystal's structure, and relaxing or resizing it with learned potentials"}, "values": {"is_altermagnet": false, "largest_spin_moment_within_a_sphere_μB": 1.04, "best_other_order_less_best_altermagnet_meV_per_magnetic_atom": -62}, "ground_state": {"method": "r²SCAN+U", "program": "dft", "energy_above_hull_meV_per_atom": 0, "magnetic_order": "antiferromagnetic"}, "notes_on_the_results": {"notes": ["In the calculated order, spins are parallel out to 4.02 Å, and opposed in all of the Mo–Mo pairs at 4.10 Å and in none at 5.70 Å. The real crystal's pattern can be another.", "It isn't an altermagnet, since a translation takes one spin's atoms to the other's, which makes the two spins' bands the same at every k-point. Of the orders that were searched, the best altermagnet lies 62 meV per Mo higher. That compares the best order of each sort on the structure and k-points of the search's rougher runs, and so leaves out what each gains by relaxing.", "The remaining notes are on the crystal's structure and ground state.", "The crystal's relaxation began in space group P-3m1 with 15 atoms in the primitive cell, and didn't keep that symmetry."]}}